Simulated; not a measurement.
{"subject": "a clean grain boundary", "material": "MgO (rock salt)", "boundary": "Σ17 (410)[001] symmetric tilt boundary", "method": "Plane-wave PAW DFT in our DFT code, at 0 K, without vibrations or spin–orbit coupling. The cell is a periodic bicrystal of 118 atoms, with two equivalent boundaries about 16 Å apart. r²SCAN relaxed its atoms (to 0.01 eV/Å, from a shaken start in place of the program's test for saddles) and its third vector, with the other two held at r²SCAN's bulk lattice. The boundary's energy is the bicrystal's excess over the perfect crystal, on the same k-points in the plane. The work of separation is the energy to part one boundary into two faces in the same repeat, so it has no plastic work and no larger reconstruction. The faces are as the cut leaves them, and may keep part of the boundary. r²SCAN relaxed the faces on a coarser mesh, and their energy is on the bicrystal's. The values in HSE06 and PBEsol are single points on r²SCAN's structures, scaled evenly to each method's own bulk volume. The bicrystal's mesh has 12 k-points (7 in HSE06), a Gaussian smearing of 0.01 eV is extrapolated to none, and the smooth cutoff's middle is 540 eV in r²SCAN, 510 eV in HSE06 and 510 eV in PBEsol. The search for lower electronic states was on for these energies.", "search": "Potentials only proposed the structures. 361 trials, many with annealing, varied the grains' slide and the boundary's number of atoms, in repeats of up to 2 coincidence cells, at the crystal's own composition. Most ran on the learned potential NEP89, and the learned potential PET-MAD ranked the best. The first two searches, which were independent, ended on the same energy. r²SCAN relaxed 3 candidates, and this is the lowest that ended soundly, or the simplest within 0.003 J/m² plus 0.7% of it. The cut is the weakest that the potential found among 47 flat and wavy ones.", "lab_check": "Too few measurements could be compared to pass or fail our energies of oxides' boundaries. The mean error of r²SCAN was 0.83 J/m² for 2 loosely measured polycrystals, MgO and Al₂O₃ (45% of their size). Two or three ordered boundaries stood for each.", "our_tests": "These are of samples from all our crystals. Of 62 boundaries searched again, about three times as long and from other seeds, 4 fell by 3 to 5% in energy and no other by over 1%. In 30, grains 1.7 times as thick changed the energy by 1.3% on average (at most 6.5%), and the excess volume by 0.03 Å (10% of its mean). Relaxing 13 again, with no symmetry and the program's own tolerances and test for saddles, left 12 within 0.5%, while one grain of the other transformed. On six, VASP's r²SCAN was within 3% of our DFT code's in the work of separation, and in the energy within 4%, or 0.003 J/m² for a twin of 0.02.", "doubts": ["Its work of separation is an upper bound, as a larger repeat or a further search may find a weaker cut."], "geometry": {"relation": "The upper grain is the lower one turned by 180° about the boundary's normal.", "disorientation_deg": 28.1, "lower_grain's_directions": {"x": "[001]", "y": "[1-40]"}, "r²SCAN_lattice_constants_A": [4.204, 4.204, 4.204], "in_series": ["symmetric tilt about [001], at 28.1° (the tilt angle, which is 0° on (100))"]}, "boundary_energy_J_m2": {"r²SCAN": 1.73, "HSE06": 1.618, "PBEsol": 1.635}, "work_of_separation_J_m2": {"r²SCAN": 1.22, "HSE06": 1.09, "PBEsol": 1.13}, "agreement": "The methods agree on the sign of the boundary's energy, and span 6% of r²SCAN's value. The methods agree on the sign of the work of separation, and span 11% of r²SCAN's value.", "r²SCAN_plain_faces": {"about": "r²SCAN relaxed the perfect crystal's slab, 14 Å thick or more and in its smallest repeat, at the flat cut on this plane that the potential found weakest. Where the grains' planes differ, it's the mean of their two slabs. Those faces may be polar, and then lie far above the reconstructed ones that a real crystal would have. The work to those faces is the work of that cleaving less the boundary's energy.", "work_of_cleaving_the_perfect_crystal_J_m2": 2.95, "work_of_separation_to_those_faces_J_m2": 1.22}, "r²SCAN_form": {"about": "A bond joins unlike atoms within 2.63 Å, so any between like atoms go uncounted. An atom is disturbed if its nearest shells, of twelve or more atoms, lie, as a root mean square, over a tenth of the shortest bond from their places in either grain. A hole's radius is the distance from its middle to the nearest nucleus. Counts are for one boundary.", "excess_volume_A3_per_A2": 1.25, "repeat_in_coincidence_cells": 1, "repeat's_area_A2": 36.4, "the_boundary's_plane_is": "a glide plane", "disturbed_atoms_per_nm2": 54.9, "net_bonds_missing_per_nm2": 16.5, "bonds_cut_in_separation_per_nm2": 11.0, "shortest_distances_A": {"bicrystal": {"Mg–Mg": 2.82, "Mg–O": 1.93, "O–O": 2.82}, "bulk": {"Mg–Mg": 2.97, "Mg–O": 2.1, "O–O": 2.97}}, "roomiest_hole's_radius_A": {"bicrystal": 2.73, "bulk": 1.82}}, "r²SCAN_sites": {"about": "The 10 most disturbed of the boundary's unlike sites, and then the bulk's.", "columns": ["element", "height_over_the_boundary_A", "in_each_repeat", "bonds", "shortest_bond_A", "mean_bond_A", "voronoi_volume_A3", "bader_charge_e"], "rows": [["Mg", 0.96, 2, 5, 1.93, 2.04, 11.4, 1.73], ["O", 0.97, 2, 5, 1.93, 2.04, 11.5, -1.73], ["Mg", 1.92, 2, 5, 2.02, 2.07, 12.7, 1.74], ["O", 1.88, 2, 5, 2.02, 2.08, 13.2, -1.74], ["Mg", 2.48, 2, 5, 2.02, 2.07, 13.0, 1.74], ["O", 2.44, 2, 5, 2.02, 2.07, 13.4, -1.73], ["O", 1.28, 2, 6, 2.02, 2.18, 10.6, -1.75], ["Mg", 1.3, 2, 6, 2.04, 2.18, 10.5, 1.75], ["Mg", 2.84, 2, 6, 2.0, 2.1, 9.3, 1.75], ["O", 2.85, 2, 6, 2.03, 2.11, 9.4, -1.75], ["Mg", "bulk", null, 6, 2.1, 2.1, 9.3, 1.74], ["O", "bulk", null, 6, 2.1, 2.1, 9.3, -1.74]]}, "band_edges_eV": {"about": "The bicrystal's levels are of its sampled k-points alone, which can miss their extremes by tenths of an eV, and a level within about 0.05 eV of an edge can't be told from it. The grains' edges are the perfect crystal's, aligned by the potentials at the atoms in their middles, and where the grains differ, the edge nearer to midgap is taken, and their offset alone narrows the cell's gap. A level beyond its edge, or a gap wider than the crystal's, comes from that sampling or the thin grains, and means only that no level was found in the gap there.", "r²SCAN": {"gap": 4.14, "the_perfect_crystal's_gap": 5.69, "highest_filled_level_over_the_valence_edge": 0.01, "lowest_empty_level_over_the_conduction_edge": -1.53}, "HSE06": {"gap": 5.12, "the_perfect_crystal's_gap": 6.55, "highest_filled_level_over_the_valence_edge": -0.01, "lowest_empty_level_over_the_conduction_edge": -1.43}, "PBEsol": {"gap": 3.52, "the_perfect_crystal's_gap": 4.62, "highest_filled_level_over_the_valence_edge": 0.0, "lowest_empty_level_over_the_conduction_edge": -1.09}}, "r²SCAN_other_forms": [{"repeat_in_coincidence_cells": 1, "boundary_energy_J_m2": 1.967, "excess_volume_A3_per_A2": 0.99}, {"repeat_in_coincidence_cells": 1, "boundary_energy_J_m2": 2.049, "excess_volume_A3_per_A2": 0.92}], "r²SCAN_structure": {"about": "The relaxed bicrystal, in Cartesian Å. One boundary lies at z = 16.38, and the other at about -1.", "cell": [[4.204, 0.0, 0.0], [-2.102, 8.666, 0.0], [0.0, 2.55, 32.572]], "atoms": ["Mg 1.05 0.06 0.29", "O 3.15 0.10 0.30", "O -1.05 6.73 0.61", "Mg 1.05 6.74 0.63", "O 1.05 4.79 1.21", "Mg -1.05 4.79 1.25", "O 3.15 2.84 1.77", "Mg 1.05 2.86 1.81", "Mg 3.15 0.80 2.16", "O 1.05 0.80 2.18", "O 1.05 7.36 2.74", "Mg -1.05 7.36 2.75", "Mg 1.05 5.36 3.27", "O -1.05 5.35 3.28", "Mg 3.15 3.31 3.79", "O 1.05 3.32 3.80", "O 3.15 1.27 4.27", "Mg 1.05 1.27 4.28", "Mg 1.05 7.91 4.77", "O -1.05 7.91 4.78", "O 1.05 5.86 5.31", "Mg -1.05 5.86 5.31", "O 3.15 3.82 5.82", "Mg 1.05 3.82 5.82", "Mg 3.15 1.78 6.32", "O 1.05 1.78 6.32", "O 1.05 8.41 6.83", "Mg -1.05 8.41 6.83", "O -1.05 6.38 7.34", "Mg 1.05 6.38 7.34", "O 1.05 4.33 7.85", "Mg 3.15 4.33 7.85", "O 3.15 2.29 8.36", "Mg 1.05 2.29 8.36", "Mg 1.05 8.92 8.87", "O -1.05 8.92 8.88", "O 1.05 6.89 9.38", "Mg -1.05 6.89 9.38", "Mg 1.05 4.84 9.88", "O 3.15 4.84 9.88", "O 1.05 2.80 10.40", "Mg 3.15 2.80 10.40", "O 1.05 9.43 10.93", "Mg -1.05 9.43 10.93", "Mg 1.05 7.40 11.43", "O -1.05 7.40 11.43", "O 1.05 5.35 11.90", "Mg -1.05 5.36 11.91", "O 3.15 3.31 12.43", "Mg 1.05 3.31 12.43", "Mg 3.15 1.31 12.95", "O 1.05 1.30 12.96", "O 1.05 7.87 13.53", "Mg -1.05 7.86 13.54", "Mg 1.05 5.80 13.89", "O -1.05 5.83 13.93", "Mg 3.15 3.87 14.45", "O 1.05 3.88 14.50", "Mg 1.05 1.93 15.08", "O 3.15 1.94 15.10", "O -1.05 8.57 15.41", "Mg 1.05 8.61 15.42", "Mg -1.05 8.61 17.34", "O 1.05 8.57 17.35", "O 1.05 1.94 17.66", "Mg 3.15 1.93 17.68", "O 3.15 3.88 18.26", "Mg 1.05 3.87 18.30", "O 1.05 5.83 18.82", "Mg 3.15 5.80 18.86", "Mg 1.05 7.86 19.21", "O -1.05 7.87 19.23", "O 1.05 9.97 19.80", "Mg -1.05 9.97 19.80", "Mg 3.15 3.31 20.32", "O 1.05 3.31 20.33", "Mg 1.05 5.35 20.84", "O 3.15 5.35 20.85", "O 1.05 7.40 21.32", "Mg -1.05 7.40 21.33", "Mg 1.05 9.43 21.82", "O -1.05 9.43 21.83", "O 3.15 2.80 22.36", "Mg 1.05 2.80 22.36", "O 1.05 4.84 22.87", "Mg 3.15 4.84 22.87", "Mg 1.05 6.89 23.37", "O -1.05 6.89 23.37", "O 1.05 8.92 23.88", "Mg -1.05 8.92 23.88", "Mg 3.15 2.29 24.40", "O 1.05 2.29 24.40", "O 3.15 4.33 24.91", "Mg 1.05 4.33 24.91", "Mg -1.05 6.38 25.40", "O 1.05 6.37 25.40", "O -1.05 8.41 25.91", "Mg 1.05 8.41 25.92", "O 1.05 10.46 26.45", "Mg -1.05 10.45 26.45", "Mg 3.15 3.82 26.95", "O 1.05 3.82 26.96", "O 3.15 5.87 27.42", "Mg 1.05 5.86 27.43", "O 1.05 7.90 27.95", "Mg -1.05 7.91 27.95", "Mg 1.05 9.91 28.47", "O -1.05 9.91 28.48", "O 3.15 3.34 29.05", "Mg 1.05 3.35 29.06", "Mg 3.15 5.41 29.41", "O 1.05 5.39 29.45", "Mg 1.05 7.34 29.97", "O -1.05 7.34 30.02", "Mg -1.05 9.29 30.60", "O 1.05 9.28 30.62", "O 1.05 2.64 30.93", "Mg 3.15 2.61 30.94"]}, "run_times": ["search for the boundary's low forms, on the learned potential NEP89 (in LAMMPS) and the learned potential PET-MAD, 2 runs: 526 to 610 s each on 16 vCPUs (AMD EPYC).", "r²SCAN relaxation of the bulk, in our DFT code (2 atoms): 5 s on 16 vCPUs (AMD EPYC).", "r²SCAN relaxation of one form of the boundary, with single points of it and of the perfect crystal, in our DFT code, 3 runs (118 atoms): 92 to 111 s each on 16 vCPUs (AMD EPYC, Intel Xeon).", "r²SCAN single points of the bicrystal and the perfect crystal, in our DFT code, 3 runs (118 atoms): 163 to 447 s each on 16 vCPUs (AMD EPYC, Intel Xeon).", "search for the weakest cut, on the learned potential PET-MAD (118 atoms): 96 s on 16 vCPUs (Intel Xeon).", "r²SCAN relaxation and single point of the cleaved cell, in our DFT code, 2 runs (56 to 118 atoms): 55 to 348 s each on 16 vCPUs (AMD EPYC, Intel Xeon).", "HSE06 relaxation of the bulk, in our DFT code (2 atoms): 25 s on 16 vCPUs (AMD EPYC).", "HSE06 single points of the bicrystal and the perfect crystal, in our DFT code (118 atoms): 61 s on one H100.", "HSE06 single point of the cleaved cell, in our DFT code (118 atoms): 44 s on one H100.", "PBEsol relaxation of the bulk, in our DFT code (2 atoms): 5 s on 16 vCPUs (AMD EPYC).", "PBEsol single points of the bicrystal and the perfect crystal, in our DFT code (118 atoms): 147 s on 16 vCPUs (Intel Xeon).", "PBEsol single point of the cleaved cell, in our DFT code (118 atoms): 137 s on 16 vCPUs (Intel Xeon).", "search for the perfect crystal's weakest flat cut, on the learned potential PET-MAD (56 atoms): 25 s on 8 vCPUs (Intel Xeon)."]}